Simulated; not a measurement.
{"formula": "KCe2CuSe4", "space_group": "Cmcm", "property": "orbital make-up of the electronic states", "method": {"name": "r²SCAN+rVV10, with Löwdin's projections of the states", "program": "our DFT code", "known_error": "In our tests on 61 crystals, our DFT code and VASP agreed within 0.05 eV on a centre and 1 point on a share nine times in ten, but another choice of orbitals often changes a share by 10 to 60% of itself, and typically moves a centre by 0.1 eV, or by 0.3 for an early metal's d and 0.7 for a metal's p."}, "notes": ["Our DFT code projects the states on free atoms' orbitals, made orthogonal by Löwdin's method, and our own script averages over energy, so counts and shares are approximate.", "A shell's centre is the mean energy of the middle 80% of its filled states, over all its element's atoms, and its marks are the means around their 10% and 90% points. Its count includes its share of the bonds, so a formally empty shell has one too.", "Energies are from the valence-band top, and states are counted down to −12 eV, or −17 for K 3p, Ce 5d and Se 4p. A shell may have gaps between its marks, so its centre is a mean and needn't be a level. Weight in a distant band can pull a mark far out, and the centre too.", "The shares of the highest filled and the lowest empty state are means over any states that are degenerate with them. Those within 0.3 eV can differ, since a flatter band nearby can outweigh that state.", "The rest of the states lies in shells that aren't named, such as most elements' outer s, or in no orbital, as between the atoms. Most metals' empty p shells aren't projected on, so their neighbours' counts and shares take in part of that weight.", "The d shell of Ce is wide enough to take in part of the neighbours' states, so its weight in the filled states can be too high.", "These states are calculated without spin–orbit coupling, which would split Ce 4f and Se 4p.", "The remaining notes are on the crystal's structure and ground state.", "r²SCAN leaves the 4f electron of trivalent Ce at the Fermi level, which can make an insulator a metal. A partly filled 4f shell has several states in r²SCAN, and a calculation can end in one that is up to 0.1 eV per atom above the lowest.", "Beside the open 4f shell of trivalent Ce, Eu or Yb, the gap in r²SCAN+rVV10 usually opens at the 4f levels, and was 4 to 8 times too narrow in our tests on five oxides.", "r²SCAN+rVV10 can choose the wrong magnetic order, or give one to a crystal that really has none."], "values": {"filled_shells": {"K 3p": {"electrons_per_atom": 6.0, "centre_eV": -14.36, "lower_mark_eV": -14.5, "upper_mark_eV": -14.1}, "Ce 5d": {"electrons_per_atom": 1.8, "centre_eV": null, "lower_mark_eV": null, "upper_mark_eV": -1.9}, "Ce 4f": {"electrons_per_atom": 1.2, "centre_eV": -0.23, "lower_mark_eV": -2.2, "upper_mark_eV": 0.0}, "Cu 3d": {"electrons_per_atom": 9.7, "centre_eV": -2.35, "lower_mark_eV": -3.7, "upper_mark_eV": -1.3}, "Se 4p": {"electrons_per_atom": 4.7, "centre_eV": -3.08, "lower_mark_eV": -4.4, "upper_mark_eV": -1.6}}, "shares_within_0.3_eV_of_the_valence_band_top_percent": {"Ce 4f": 99}, "shares_within_0.3_eV_of_the_conduction_band_bottom_percent": {"Ce 5d": 63, "Ce 4f": 26, "Se 4p": 5, "Cu 3d": 1, "the rest": 5}, "shares_of_the_highest_filled_state_percent": {"Ce 4f": 99}, "shares_of_the_lowest_empty_state_percent": {"Ce 5d": 75, "Ce 4f": 10, "Se 4p": 7, "Cu 3d": 2, "the rest": 6}}, "structure": {"cell": {"a": 4.23, "b": 14.393, "c": 14.537}, "sites": [["K", "4c", 0, 0.1079, 0.25], ["Ce", "8f", 0, 0.3649, 0.0625], ["Cu", "4c", 0, 0.8401, 0.25], ["Se", "4a", 0, 0, 0], ["Se", "4c", 0, 0.4331, 0.25], ["Se", "8f", 0, 0.2658, 0.6177]], "relaxed_in": "r²SCAN+rVV10", "starting_structure": "a calculated one from the Alexandria database"}, "ground_state": {"method": "r²SCAN+rVV10", "program": "our DFT code", "energy_above_hull_meV_per_atom": 0, "magnetic_order": "antiferromagnetic"}, "notes_on_the_results": {"notes": ["Part of Ce 5d lies far down, among the s bands, which pull its lower mark down to −11.6 eV, and can pull its centre too, which comes out at −3.97 eV, so neither is given as a value.", "The highest energy at which K 3p holds most of the states is −14.24 eV, and the next band begins 0.50 eV above that."]}, "run_times": {"this_property": ["Our DFT code, r²SCAN+rVV10 single point with density of states (16 atoms, 147 k-points, 784-point k-mesh for the density of states, spin-polarised): 10 min on 16 vCPUs (Intel Xeon)."]}}